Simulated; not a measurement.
{"formula": "CeMnPuO6", "space_group": "P4_2nm", "property": "magnetic ordering temperature, exchange couplings and magnons", "method": {"name": "r²SCAN+U (U = 1 eV on Ce, 1.7 eV on Mn and 1 eV on Pu) fit to collinear orders' energies, with a classical Monte Carlo", "program": "The DFT code and UppASD 6.0.2", "known_error": "On oxides and fluorides with a U it was mostly too low, and came within a quarter of the measured ordering temperature for 7 of 9 in our first test but only 1 of 11 in a second, where it gave 0.1 to 2 times the measured one, and it was far too high for a ferromagnetic iodide."}, "notes": ["The couplings are from the energies of collinear orders, with the relaxed crystal held. 21 runs were made, in cells of up to 36 atoms. The k-meshes have 32 to 64 points. The order's distortion, which is averaged out of the structure, is left out of these runs too. It lowers the calculated order, so the model can understate that order's stability and its ordering temperature.", "The Curie–Weiss temperature is much rougher than an ordering temperature, and can have the wrong sign where couplings compete.", "With a U the couplings and magnons may still be too strong. Classical spins order too low, which can hide that in the temperature.", "The remaining notes are on the crystal's structure and ground state.", "In our tests on oxides, the gap in r²SCAN with a U missed measured ones by 0.5 eV on average, and was about as often too wide as too narrow.", "r²SCAN+U can choose the wrong magnetic order, or give one to a crystal that really has none."], "caution": "The crystal's structure or ground state is in some doubt; see the notes after the results.", "structure": {"cell": {"a": 5.055, "c": 9.795}, "sites": [["Ce", "2a", 0, 0, 0], ["Mn", "2a", 0, 0, 0.3275], ["Pu", "2a", 0, 0, 0.6575], ["O", "4c", 0.1771, 0.1771, 0.4809], ["O", "4c", 0.1881, 0.1881, 0.8159], ["O", "4c", 0.1848, 0.1848, 0.1781]], "relaxed_in": "r²SCAN+U (U = 1 eV on Ce, 1.7 eV on Mn and 1 eV on Pu)", "starting_structure": "a calculated one from the Alexandria database"}, "values": {"curie_temperature_K": null}, "ground_state": {"method": "r²SCAN+U", "program": "dft", "energy_above_hull_meV_per_atom": 224, "magnetic_order": "ferromagnetic"}, "notes_on_the_results": {"notes": ["Because of the f moments of Pu, none of the figures below is given as a value.", "They are fitted to E = −Σ J e·e over pairs of unit vectors, so a positive J favours parallel spins. There are 13 couplings, out to 7.1 Å, which take in those of longer bonds. Of the couplings, 7 are too small to tell from none, and taken as none. The fit has no separate term for 2 bonds within that reach, the shortest at 7.15 Å, so their couplings are either missing or taken in by others. The fit misses the energies by 0.46 meV per spin, where those energies span 28 meV per spin. So large a misfit could hide weak couplings that matter, so the results are rough. The spins are Mn 4.0 and Pu 3.0 μB, by the orders' net moments. Spin–orbit coupling is left out, and the functional describes the f moments of Pu badly, so what follows may be far from the truth.", "The chief couplings in meV, each with the first atom's number of such neighbours: Mn–Pu +11.2 (1 at 3.23 Å), +5.9 (2 at 3.94 Å), +1.9 (2 at 3.94 Å), +1.1 (1 at 6.56 Å); Mn–Mn +0.9 (4 at 6.06 Å); Pu–Pu +0.41 (4 at 6.06 Å).", "All of one atom's couplings add up to: Mn +31.5, Pu +29.6 meV.", "In the model this order is stable against every small turn, so no spiral, canting or other order lies lower.", "In a classical Monte Carlo (UppASD) it orders at 78 K, against 118 K in mean field. The Curie–Weiss temperature is +115 K for these classical spins.", "Magnons, by UppASD's linear spin-wave theory without anisotropy: their band is 33 meV wide, and the stiffness D of ħω = Dq² is 44 meV Å², the geometric mean of three principal values that run from 33 to 77. That is an exchange stiffness A of 0.98 pJ/m.", "With the same couplings, quantum spins that all had one S would have mean-field and Curie–Weiss temperatures (S + 1)/S times as large as these classical ones. But the model's moments differ in size, and if the real spins do too, no such factor holds.", "The remaining notes are on the crystal's structure and ground state.", "The ground state's moments on plutonium are the spins alone, without the orbital moments that spin–orbit coupling brings. The real moments on plutonium, and their order, may be quite different, or they may vanish.", "The gap depends on the magnetic order: on the k-points of the final runs in r²SCAN+U, an order with opposed spins at +7.7 meV per Mn or Pu atom has a gap about 0.4 eV wider than the given order's.", "An order of the f orbitals strains the crystal by up to 0.4% and shifts atoms by up to 0.02 Å, which is averaged out in the structure that is given."]}, "run_times": {"this_property": ["r²SCAN+U single point, 5 runs (18 atoms, 64 k-points, spin-polarised): 2.4 to 4.9 min each on 4 vCPUs, summing to 21 min.", "r²SCAN+U single point, 16 runs (36 atoms, spin-polarised): from 89 s to 10 min (both of those: 32 k-points) on 16 vCPUs, summing to 77 min.", "UppASD, classical Heisenberg Monte Carlo temperature scan with the model's ground state and spin waves (4 spins and 20 couplings per cell, supercells of some thousands of spins): 16 s on 16 vCPUs (AMD EPYC).", "Together these used 22 vCPU-hours."]}}